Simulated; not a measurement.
{"material": "amorphous Al₆₁Hf₃₉ oxide", "family": "amorphous high-κ oxides", "design": {"base": "Al", "second": "Hf", "second_percent": 39, "third": null, "third_percent": 0, "fourth": null, "fourth_percent": 0, "nitrogen": 0}, "nominal_atomic_percent": {"Al": 22.63, "Hf": 14.47, "O": 62.89}, "method": "One cell of this glass, which learned potentials quenched from the melt and DFT then relaxed. One cell's values scatter about the glass's. Springs kept the hot anions from pairing. So fast a quench leaves more disorder than a real glass has, and the composition may really crystallise or unmix. VASP then calculated the cells in r²SCAN+rVV10 at one k-point, without spin. A cell counts as relaxed if no force is over 0.15 eV/Å. A learned potential proposes how the ions follow a strain or a field, and directions in which it slides are pinned. That can leave one cell's modulus a fifth too high. The moduli are Voigt's averages, an upper bound. Neighbours are counted within 1.32 times the cation's usual distance to its three nearest anions, and their means are over the cations. The mean bond length averages each kind of bond's median. The formation energy is from the elements' crystals and molecules, whose runs had their own cutoff and k-meshes, with no correction. The electrons' responses are plain r²SCAN's. The spectrum is of independent electrons on a finer mesh, with the empty bands raised by HSE06's shift. Tauc's line is fitted where α is 30,000 to 200,000 per cm, and no gap is given where it ends well below the cells' lowest transitions. The index is at 633 nm, from ε∞ in a finite field, with that spectrum's dispersion.", "check_against_measurements": {"summary": "Against measurements on dense films and bulk glasses of oxides and oxynitrides, this method's mean error, and its root-mean-square error in a change, were: density 1% low and 5% (45 cases); Young's modulus 18% low and 21% (29 cases); index 1% high and 3% (34 cases); dielectric constant κ 3% low and 37% (76 cases); Tauc gap 13% low and 23% (31 cases, and 1 with no value). Over amorphous materials of all sorts, they were 1% high and 2% for 50 bond lengths, and 1% high and 13% for 53 coordination numbers. No formation energy or thermal conductivity was compared.", "properties": {"density": {"bar": "met", "least_change_taken_as_resolved": "12%"}, "Young's modulus": {"bar": "missed, with an error in a change of 21% (23% among films), against a bar of 11% and 64% for predicting no change", "least_change_taken_as_resolved": "26%"}, "refractive index": {"bar": "missed, with an error in a change of 4.1% among films, against a bar of 3.5% and 19% for predicting no change", "least_change_taken_as_resolved": "7%"}, "dielectric constant κ": {"bar": "missed, with an error in a change of 37% (45% among films), against a bar of 15% and 90% for predicting no change", "least_change_taken_as_resolved": "57%"}, "Tauc gap": {"bar": "missed, with an error in a change of 23%, against a bar of 9% and 39% for predicting no change", "least_change_taken_as_resolved": "26%"}, "mean bond length": {"bar": "missed, with an error in a change of 2.7% among films, against a bar of 2% and 22% for predicting no change", "least_change_taken_as_resolved": "4%"}, "mean coordination number": {"bar": "missed, with an error in a change of 13% (15% among films), against a bar of 10% and 69% for predicting no change", "least_change_taken_as_resolved": "17%"}}}, "atoms_in_the_cell": {"Al": 22, "Hf": 14, "O": 61}, "density_g_per_cm3": 5.943, "youngs_modulus_gpa": 135.834, "mean_coordination": 5.194, "mean_bond_length_angstrom": 1.936, "formation_energy_ev_per_atom": -3.42, "bulk_modulus_gpa": 108.557, "shear_modulus_gpa": 52.59, "failures": [], "structure_from_the_learned_potential": {"cubic_cell_side_angstrom": 10.447, "positions_angstrom": {"Al": [[8.45, 2.157, 3.962], [0.038, 4.987, 0.64], [7.77, 3.504, 1.438], [2.508, 5.973, 2.278], [10.222, 4.817, 3.304], [10.21, 8.015, 3.012], [6.253, 4.877, 5.468], [6.332, 7.61, 9.192], [0.909, 1.353, 7.397], [8.567, 10.395, 8.396], [10.231, 9.046, 6.905], [7.143, 2.343, 6.692], [2.038, 2.878, 9.855], [6.213, 7.509, 6.577], [9.941, 3.959, 5.952], [8.022, 6.942, 4.288], [4.099, 6.116, 4.533], [6.596, 4.661, 9.715], [4.038, 0.185, 5.191], [2.234, 8.245, 4.098], [0.542, 0.307, 4.609], [5.746, 1.061, 2.682]], "Hf": [[2.761, 0.822, 2.248], [4.301, 8.466, 1.541], [9.212, 6.743, 8.562], [3.647, 5.961, 9.754], [7.868, 9.013, 1.256], [9.267, 3.219, 8.812], [3.9, 9.543, 8.396], [6.29, 1.451, 9.848], [4.067, 2.895, 7.669], [1.604, 5.96, 6.697], [2.351, 3.175, 4.867], [1.107, 8.423, 0.074], [7.58, 9.981, 4.598], [4.942, 3.896, 2.322]], "O": [[3.816, 7.232, 3.13], [8.467, 8.505, 3.375], [9.225, 4.388, 1.724], [0.829, 4.831, 4.967], [10.343, 4.909, 7.546], [6.867, 8.09, 5.092], [5.155, 6.205, 6.017], [5.577, 5.063, 3.841], [5.593, 0.134, 4.358], [0.04, 7.326, 6.843], [6.471, 4.617, 1.027], [8.302, 4.964, 9.324], [2.332, 2.076, 0.866], [0.542, 8.992, 4.328], [7.457, 1.525, 5.24], [5.701, 8.613, 7.835], [0.689, 2.573, 6.143], [0.1, 6.516, 10.184], [7.827, 5.546, 5.318], [2.962, 4.26, 6.546], [3.713, 9.583, 6.512], [7.289, 0.155, 2.476], [8.053, 2.601, 10.364], [9.489, 6.403, 3.463], [9.413, 3.536, 4.256], [2.22, 1.955, 8.359], [7.164, 2.744, 2.907], [0.452, 3.678, 9.95], [1.102, 4.891, 2.038], [9.389, 0.664, 4.007], [9.95, 8.761, 1.353], [2.028, 9.34, 9.048], [2.659, 7.022, 5.335], [5.572, 5.97, 9.207], [8.558, 3.327, 6.917], [5.83, 3.27, 8.923], [5.593, 2.169, 1.125], [5.782, 3.425, 6.365], [8.618, 9.751, 6.559], [4.606, 10.414, 1.763], [7.464, 6.952, 7.679], [1.387, 7.29, 2.846], [2.23, 9.538, 1.359], [7.826, 7.601, 10.122], [9.746, 8.926, 8.685], [3.545, 1.802, 5.899], [4.629, 0.955, 8.737], [9.931, 1.258, 8.463], [2.591, 6.634, 8.266], [7.331, 1.248, 8.02], [2.987, 9.861, 3.973], [4.68, 8.197, 9.987], [4.181, 2.171, 3.217], [3.264, 4.027, 9.265], [7.571, 10.255, 10.021], [3.772, 5.061, 1.242], [6.194, 8.086, 1.788], [0.846, 10.381, 6.38], [2.62, 7.104, 0.663], [3.146, 4.738, 3.719], [1.523, 1.574, 3.78]]}}, "structure_relaxed_by_dft": {"cubic_cell_side_angstrom": 10.436, "positions_angstrom": {"Al": [[8.445, 2.137, 3.932], [0.028, 4.988, 0.648], [7.751, 3.489, 1.424], [2.502, 5.973, 2.276], [10.203, 4.804, 3.302], [10.204, 8.006, 3.015], [6.25, 4.858, 5.452], [6.325, 7.609, 9.185], [0.904, 1.352, 7.4], [8.546, 10.382, 8.376], [10.228, 9.029, 6.88], [7.133, 2.329, 6.683], [2.059, 2.906, 9.847], [6.208, 7.491, 6.572], [9.923, 3.943, 5.944], [8.009, 6.937, 4.279], [4.089, 6.098, 4.533], [6.595, 4.654, 9.686], [4.027, 0.18, 5.187], [2.236, 8.233, 4.108], [0.544, 0.3, 4.609], [5.75, 1.078, 2.687]], "Hf": [[2.767, 0.831, 2.241], [4.296, 8.464, 1.558], [9.205, 6.758, 8.562], [3.654, 5.975, 9.755], [7.868, 9.008, 1.263], [9.285, 3.241, 8.804], [3.892, 9.528, 8.385], [6.282, 1.446, 9.833], [4.073, 2.887, 7.658], [1.601, 5.935, 6.7], [2.342, 3.169, 4.869], [1.109, 8.421, 0.081], [7.569, 9.97, 4.599], [4.931, 3.889, 2.303]], "O": [[3.815, 7.224, 3.138], [8.462, 8.5, 3.373], [9.204, 4.374, 1.722], [0.817, 4.826, 4.963], [10.342, 4.879, 7.544], [6.852, 8.078, 5.084], [5.152, 6.187, 6.011], [5.565, 5.046, 3.832], [5.587, 0.139, 4.364], [0.041, 7.307, 6.849], [6.452, 4.603, 1.008], [8.305, 4.969, 9.326], [2.372, 2.11, 0.87], [0.538, 8.968, 4.353], [7.468, 1.524, 5.227], [5.692, 8.602, 7.825], [0.688, 2.568, 6.139], [0.1, 6.516, 10.183], [7.822, 5.54, 5.311], [2.954, 4.253, 6.539], [3.703, 9.555, 6.498], [7.286, 0.164, 2.471], [8.043, 2.6, 10.336], [9.478, 6.396, 3.455], [9.404, 3.517, 4.247], [2.207, 1.972, 8.358], [7.142, 2.735, 2.9], [0.475, 3.693, 9.95], [1.093, 4.897, 2.043], [9.39, 0.65, 3.986], [9.944, 8.757, 1.36], [2.022, 9.34, 9.038], [2.652, 7.002, 5.338], [5.574, 5.97, 9.191], [8.541, 3.321, 6.919], [5.846, 3.26, 8.888], [5.584, 2.175, 1.117], [5.771, 3.406, 6.34], [8.614, 9.728, 6.532], [4.611, 10.411, 1.77], [7.461, 6.947, 7.675], [1.392, 7.296, 2.844], [2.22, 9.55, 1.357], [7.818, 7.606, 10.121], [9.731, 8.924, 8.667], [3.533, 1.787, 5.898], [4.609, 0.952, 8.726], [9.898, 1.266, 8.447], [2.567, 6.627, 8.278], [7.28, 1.198, 7.982], [2.985, 9.846, 3.961], [4.674, 8.191, 9.986], [4.188, 2.171, 3.221], [3.296, 4.036, 9.249], [7.564, 10.249, 10.013], [3.752, 5.063, 1.231], [6.188, 8.085, 1.803], [0.846, 10.376, 6.379], [2.621, 7.115, 0.675], [3.132, 4.735, 3.711], [1.528, 1.563, 3.78]]}}, "run_times": ["melt and quench on the learned potential PET-MAD-S 1.6 (with VASP's single points, to correct its pressure), 4 runs (97 atoms): 3,658 to 5,774 s each on 4 vCPUs (Intel Xeon).", "r²SCAN+rVV10 relaxation in VASP, 6 runs (97 atoms): 252 to 741 s each on 16 vCPUs (AMD EPYC, Intel Xeon).", "r²SCAN response to a field in VASP, 4 runs (97 atoms): 584 to 1,893 s each on 16 vCPUs (AMD EPYC, Intel Xeon).", "r²SCAN+rVV10 force constants in VASP, 4 runs (97 atoms): 416 to 608 s each on 16 vCPUs (AMD EPYC, Intel Xeon).", "r²SCAN+rVV10 elastic constants in VASP, 6 runs (97 atoms): 645 to 1,373 s each on 16 vCPUs (AMD EPYC, Intel Xeon).", "HSE06 levels in VASP, 4 runs (97 atoms): 119 to 187 s each on 16 vCPUs (AMD EPYC).", "r²SCAN optical spectrum in VASP, 4 runs (97 atoms): 352 to 665 s each on 16 vCPUs (AMD EPYC, Intel Xeon).", "melt and quench on the learned potential PET-MAD-S 1.6, 2 runs (97 atoms): 4,999 to 6,193 s each on 4 vCPUs (AMD EPYC)."]}